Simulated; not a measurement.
{"material": "AlN with In on 4.17% of the cation sites, stress-free", "wanted": "its permittivity, stiffness and piezoelectric constants", "series": ["AlN with 2 X on cation sites, in a cell of 48 formula units, stress-free: the element X changes", "Wurtzites with 2 In on cation sites, in a cell of 48 formula units, stress-free: the host changes", "AlN with n In on cation sites, in a cell of 48 formula units, stress-free: the number n changes"], "method": "Plane-wave PAW DFT in our DFT code, at 0 K, in a neutral periodic cell of 48 formula units, Al46In2N48, with a smooth cutoff centred at 570 eV (510 in HSE06). Structures were searched with the learned potential PET-MAD, and relaxed on the forces of r²SCAN+rVV10. The cations are in one fixed quasi-random arrangement. The cell's a and c are relaxed, and it keeps its hexagonal shape. Values in r²SCAN, PBEsol, LDA and HSE06 are each relaxed again in that functional, on its own lattice. Gaps are between the last filled and the first empty level on four k-points that include Γ, after a search for lower electronic states. Optical permittivities and Born charges are by perturbation theory, on k-points that our DFT code refines. The ions' harmonic response, the stiffness and the Berry phases are by finite differences on the k-point (¼, ¼, ¼), and in HSE06 on those four points.", "definitions": "Permittivities are relative and at fixed strain, stiffnesses are at fixed field, and piezoelectric constants are the proper ones. All are those of one domain, with no part from moving walls, hopping defects or a change of phase. Axis 3 is c, from a cation to the anion that it bonds along c, and the tensors are averaged about it. d33f = e33/C33 and e31f = e31 − e33·C13/C33 are a clamped film's, kt² = e33²/(e33² + ε₀·ε33·C33), and the sound speed is the longitudinal one at open circuit. The effective polar frequency is that at which one vibration with all the Born charges' strength would give the ions' part of the permittivity. The shifts are means along axis 3, for a field or a strain along it, and linearity is tested only there. Coordinations are Hoppe's effective ones.", "known_errors": ["Mean errors of r²SCAN+rVV10 against measurements at room temperature, with marks that were set beforehand: undoped wurtzites' stiffness, 5% on 15 values (mark 10%); undoped wurtzites' piezoelectric constants, 17% on 6 values (mark 20%); undoped wurtzites' static permittivity, 8% on 5 values (mark 15%); AlScN's stiffness, 5% on 14 values (mark 10%) and 8% on 6 changes with doping (mark 50%); AlScN's piezoelectric constants e, 10% on 11 values (mark 20%) and 22% on 2 changes with doping (mark 50%); AlScN's piezoelectric constants d, 13% on 7 values (mark 30%); d33 in wurtzite alloys other than AlScN, 57% on 4 values (mark 30%), which misses; their gain in d33, 37% on 6 changes with doping (mark 50%); AlN alloys' coupling, 36% on 7 values (mark 30%) and 65% on 2 changes with doping (mark 50%), which misses; AlN alloys' sound speed, 6% on 5 values (mark 7%) and 20% on 3 changes with doping (mark 50%); AlN alloys' static permittivity, 19% on 8 values (mark 20%); wurtzites' optical permittivity, 12% on 11 values (mark 10%) and 37% on 5 changes with doping (mark 50%), which misses.", "For AlN and its alloys alone, the sizes were off by these amounts: static permittivity −35 to +15% (9 values); constants e −13 to +24% (14 values); constants d −22 to +28% (9 values); coupling −4 to +94% (7 values); stiffness −16 to +14% (19 values); optical permittivity −6 to −3% (3 values).", "Most alloys' measured values are films' or resonators', and laboratories differ by up to about half, so that error may not all be the method's. Strained films, GaN's piezoelectric constants and hosts other than AlN, GaN and ZnO weren't checked against measurements.", "Against denser k-meshes, in three alloys, the semilocal permittivities, stiffnesses and e33 moved by 0.2% at most, and the shears' e by under 2%.", "In 8 polar cells VASP, along our DFT code's patterns of shifts, differed on average by 12.6% in the ions' part of ε33, 1.2% in e33 and 0.3% in C33.", "In 12 nitride alloys, the standard deviation between two or three quasi-random arrangements was 0 to 8% in e33, 1 to 12% in d33f and 0 to 5% in ε33."], "phases": {"wurtzite": {"static_permittivity_33": {"r²SCAN+rVV10": 9.3, "r²SCAN": 9.33, "PBEsol": 9.95, "LDA": 9.68, "HSE06": 9.28}, "static_permittivity_11": {"r²SCAN+rVV10": 7.91, "r²SCAN": 7.93, "PBEsol": 8.42, "LDA": 8.22, "HSE06": 7.87}, "optical_permittivity_33": {"r²SCAN+rVV10": 4.48, "r²SCAN": 4.46, "PBEsol": 4.88, "LDA": 4.77, "HSE06": 4.39}, "optical_permittivity_11": {"r²SCAN+rVV10": 4.29, "r²SCAN": 4.27, "PBEsol": 4.65, "LDA": 4.55, "HSE06": 4.21}, "e33_C_per_m2": {"r²SCAN+rVV10": 1.47, "r²SCAN": 1.42, "PBEsol": 1.53, "LDA": 1.59, "HSE06": 1.49}, "e31_C_per_m2": {"r²SCAN+rVV10": -0.6, "r²SCAN": -0.58, "PBEsol": -0.63, "LDA": -0.66, "HSE06": -0.6}, "e15_C_per_m2": {"r²SCAN+rVV10": -0.33, "r²SCAN": -0.31, "PBEsol": -0.35, "LDA": -0.37, "HSE06": -0.33}, "d33_pm_per_V": {"r²SCAN+rVV10": 5.1, "r²SCAN": 4.9, "PBEsol": 5.9, "LDA": 5.8, "HSE06": 5.2}, "d31_pm_per_V": {"r²SCAN+rVV10": -2.1, "r²SCAN": -2.0, "PBEsol": -2.5, "LDA": -2.5, "HSE06": -2.2}, "d15_pm_per_V": {"r²SCAN+rVV10": -2.8, "r²SCAN": -2.6, "PBEsol": -3.3, "LDA": -3.4, "HSE06": -2.8}, "d33f_pm_per_V": {"r²SCAN+rVV10": 3.87, "r²SCAN": 3.76, "PBEsol": 4.38, "LDA": 4.33, "HSE06": 3.95}, "e31f_C_per_m2": {"r²SCAN+rVV10": -1.01, "r²SCAN": -0.97, "PBEsol": -1.1, "LDA": -1.14, "HSE06": -1.03}, "thickness_coupling_kt2_percent": {"r²SCAN+rVV10": 6.5, "r²SCAN": 6.1, "PBEsol": 7.1, "LDA": 7.4, "HSE06": 6.7}, "C33_GPa": {"r²SCAN+rVV10": 379, "r²SCAN": 378, "PBEsol": 350, "LDA": 367, "HSE06": 376}, "C11_GPa": {"r²SCAN+rVV10": 397, "r²SCAN": 395, "PBEsol": 368, "LDA": 386, "HSE06": 396}, "C12_GPa": {"r²SCAN+rVV10": 139, "r²SCAN": 136, "PBEsol": 134, "LDA": 142, "HSE06": 139}, "C13_GPa": {"r²SCAN+rVV10": 107, "r²SCAN": 105, "PBEsol": 106, "LDA": 111, "HSE06": 109}, "C44_GPa": {"r²SCAN+rVV10": 118, "r²SCAN": 118, "PBEsol": 107, "LDA": 111, "HSE06": 118}, "sound_speed_along_c_km_per_s": {"r²SCAN+rVV10": 10.74, "r²SCAN": 10.73, "PBEsol": 10.4, "LDA": 10.54, "HSE06": 10.71}, "gap_eV": {"r²SCAN+rVV10": 4.42, "r²SCAN": 4.43, "PBEsol": 3.72, "LDA": 3.98, "HSE06": 5.19}, "lattice_constants_A": {"r²SCAN+rVV10": [3.121, 5.006], "r²SCAN": [3.124, 5.013], "PBEsol": [3.129, 5.017], "LDA": [3.105, 4.978], "HSE06": [3.121, 5.001]}, "what_explains_them_in_r²SCAN+rVV10": {"c_over_a": 1.604, "mean_u": 0.3813, "least_and_most_buckling_of_a_column_A": [0.48, 0.62], "volume_per_cation_site_A3": 21.11, "density_g_per_cm3": 3.512, "by_element": {"Al": {"coordination": 4.0, "bond_A": 1.892, "bader_charge_e": 2.5, "born_charge_11_33_e": [2.54, 2.69], "shift_against_N_pm_per_MV_per_cm": 0.21, "shift_against_N_pm_per_percent_of_strain": 0.91}, "In": {"coordination": 4.0, "bond_A": 2.102, "bader_charge_e": 1.55, "born_charge_11_33_e": [2.6, 2.81], "shift_against_N_pm_per_MV_per_cm": 0.26, "shift_against_N_pm_per_percent_of_strain": 1.65}, "N": {"coordination": 3.9, "bond_A": 1.896, "bader_charge_e": -2.46, "born_charge_11_33_e": [-2.54, -2.69]}}, "effective_polar_frequency_11_33_per_cm": [667, 613], "ions'_part_of_the_permittivity_33": {"linear": 4.82, "between fields of ±1 MV/cm": 4.82}, "with_the_ions_clamped": {"e33_C_per_m2": -0.45, "C33_GPa": 468}, "ions'_part_of_e33_C_per_m2": {"linear": 1.92, "between strains of ±0.5%": 1.92}}}}, "changes": {"from": "AlN, stress-free", "the wurtzite phase's static permittivity along c": {"r²SCAN+rVV10": 0.15, "r²SCAN": 0.16, "PBEsol": 0.16, "LDA": 0.15, "HSE06": 0.13, "methods_agree_on_the_sign": "yes"}, "the wurtzite phase's e33, in C/m²": {"r²SCAN+rVV10": -0.04, "r²SCAN": -0.04, "PBEsol": -0.06, "LDA": -0.05, "HSE06": -0.04, "methods_agree_on_the_sign": "yes"}, "the wurtzite phase's d33 with its plane clamped, in pm/V": {"r²SCAN+rVV10": -0.05, "r²SCAN": -0.05, "PBEsol": -0.1, "LDA": -0.1, "HSE06": -0.07, "methods_agree_on_the_sign": "too close to tell"}, "the wurtzite phase's thickness coupling kt², in %": {"r²SCAN+rVV10": -0.3, "r²SCAN": -0.3, "PBEsol": -0.5, "LDA": -0.5, "HSE06": -0.4, "methods_agree_on_the_sign": "yes"}, "the wurtzite phase's C33, in GPa": {"r²SCAN+rVV10": -5, "r²SCAN": -6, "PBEsol": -4, "LDA": -4, "HSE06": -5, "methods_agree_on_the_sign": "yes"}}, "r²SCAN+rVV10_structure_of_the_wurtzite_phase": {"cell_A": [[9.362, 0.0, 0.0], [0.0, 10.81, 0.0], [0.0, 0.0, 10.012]], "fractional_positions": {"Al": "0.9994 0.0011 0.0000; 0.1654 0.2515 0.9998; 0.0015 0.1671 0.2499; 0.1660 0.4180 0.2497; 0.9975 0.9996 0.4998; 0.1651 0.2548 0.4999; 0.0006 0.1667 0.7493; 0.1666 0.4174 0.7497; 0.9997 0.4999 0.9996; 0.1664 0.7482 0.0003; 0.0023 0.6668 0.2498; 0.1636 0.9150 0.2455; 0.9981 0.4998 0.4997; 0.1636 0.7469 0.4995; 0.0007 0.6659 0.7501; 0.1646 0.9154 0.7551; 0.3328 0.0007 0.0003; 0.5006 0.2503 0.0001; 0.3317 0.1703 0.2461; 0.4991 0.4131 0.2497; 0.5015 0.2537 0.4996; 0.3329 0.1690 0.7549; 0.4988 0.4161 0.7502; 0.3332 0.4999 0.9998; 0.4974 0.7502 0.9962; 0.3303 0.6670 0.2500; 0.4998 0.9182 0.2457; 0.3336 0.5006 0.4992; 0.5011 0.7479 0.5053; 0.3322 0.6663 0.7497; 0.5017 0.9171 0.7555; 0.6679 0.0008 0.0001; 0.8340 0.2491 0.9997; 0.6667 0.1662 0.2494; 0.8348 0.4122 0.2494; 0.6696 0.9990 0.4994; 0.8334 0.2487 0.4996; 0.6664 0.1667 0.7495; 0.8346 0.4150 0.7504; 0.6671 0.4966 0.9959; 0.8363 0.7518 0.9960; 0.8365 0.9202 0.2498; 0.6684 0.4972 0.5056; 0.8356 0.7511 0.5050; 0.6673 0.6663 0.7503; 0.8337 0.9180 0.7500", "In": "0.3329 0.0006 0.4993; 0.6671 0.6662 0.2504", "N": "0.0008 0.0031 0.1890; 0.1648 0.2527 0.1891; 0.0011 0.1666 0.4409; 0.1651 0.4200 0.4400; 0.0011 0.0000 0.6904; 0.1671 0.2507 0.6905; 0.0005 0.1669 0.9392; 0.1665 0.4174 0.9400; 0.9986 0.5001 0.1903; 0.1664 0.7481 0.1893; 0.9973 0.6648 0.4405; 0.1499 0.9076 0.4331; 0.9996 0.4997 0.6899; 0.1663 0.7503 0.6900; 0.0009 0.6655 0.9389; 0.1653 0.9154 0.9445; 0.3312 0.0023 0.1927; 0.5003 0.2482 0.1892; 0.3329 0.1849 0.4337; 0.5020 0.4194 0.4405; 0.3327 0.0005 0.7109; 0.4994 0.2497 0.6903; 0.3327 0.1685 0.9440; 0.4983 0.4160 0.9392; 0.3339 0.4998 0.1909; 0.4834 0.7569 0.1826; 0.3339 0.6675 0.4412; 0.5164 0.9070 0.4335; 0.3333 0.5001 0.6895; 0.4990 0.7511 0.6950; 0.3319 0.6655 0.9386; 0.5012 0.9179 0.9435; 0.6681 0.0003 0.1895; 0.8348 0.2470 0.1903; 0.6660 0.1662 0.4404; 0.8329 0.4149 0.4405; 0.6661 0.0000 0.6901; 0.8335 0.2490 0.6897; 0.6668 0.1671 0.9398; 0.8352 0.4150 0.9394; 0.6672 0.4823 0.1832; 0.8500 0.7593 0.1836; 0.6691 0.6643 0.4619; 0.8337 0.9162 0.4406; 0.6671 0.4979 0.6950; 0.8349 0.7510 0.6945; 0.6672 0.6663 0.9425; 0.8336 0.9186 0.9388"}}, "run_times": ["one phase's search with PET-MAD, and its r²SCAN+rVV10 relaxations in our DFT code (96 atoms): 141 s on 4 vCPUs (AMD EPYC).", "one phase's search with PET-MAD, and its r²SCAN+rVV10 relaxations in our DFT code (96 atoms): 111 s on 8 vCPUs (AMD EPYC).", "r²SCAN+rVV10 relaxations and responses to fields and strains, for 1 phase, in our DFT code (96 atoms): 57 s on one H100.", "the phases relaxed again in r²SCAN, in our DFT code, with steps from PET-MAD (96 atoms): 50 s on 4 vCPUs (AMD EPYC).", "r²SCAN relaxations and responses to fields and strains, for 1 phase, in our DFT code (96 atoms): 35 s on one H100.", "the phases relaxed again in PBEsol, in our DFT code, with steps from PET-MAD (96 atoms): 37 s on 4 vCPUs (AMD EPYC).", "PBEsol relaxations and responses to fields and strains, for 1 phase, in our DFT code (96 atoms): 35 s on one H100.", "the phases relaxed again in LDA, in our DFT code, with steps from PET-MAD (96 atoms): 27 s on 4 vCPUs (AMD EPYC).", "LDA relaxations and responses to fields and strains, for 1 phase, in our DFT code (96 atoms): 27 s on one H100.", "HSE06 relaxations and responses to fields and strains, for 1 phase, in our DFT code (96 atoms): 112 s on one H100."]}